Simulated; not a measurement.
{"formula": "Sr4Zr3O10", "space_group": "I4/mmm", "property": "band gap", "method": {"name": "HSE06, without phonons or spin–orbit coupling, but for the values that name the coupling", "program": "dft"}, "notes": ["Coordinates of k are in the reciprocal axes of the conventional cell."], "caution": "The crystal's structure or ground state is in some doubt; see the notes after the results.", "values": {"band_gap_eV": 4.78, "gap_type": "indirect", "valence_top_at": "zone-boundary point k = (0.5, 0.5, 0)", "conduction_bottom_at": "Γ", "least_direct_gap_eV": 5.09, "least_direct_gap_at": "Γ", "band_gap_with_spin_orbit_eV": 4.78}, "structure": {"cell": {"a": 4.142, "c": 29.234}, "sites": [["Sr", "4e", 0, 0, 0.2958], ["Sr", "4e", 0, 0, 0.4302], ["Zr", "2a", 0, 0, 0], ["Zr", "4e", 0, 0, 0.1428], ["O", "4c", 0, 0.5, 0], ["O", "4e", 0, 0, 0.071], ["O", "4e", 0, 0, 0.2138], ["O", "8g", 0, 0.5, 0.1413]], "relaxed_in": "r²SCAN", "starting_structure": "a calculated one from the Alexandria database"}, "ground_state": {"method": "r²SCAN", "program": "dft", "energy_above_hull_meV_per_atom": 40, "band_gap_eV": 3.82, "magnetic_order": "none"}, "notes_on_the_results": {"notes": ["Spin–orbit coupling doesn't change the gap in r²SCAN on this structure, and so is taken not to change HSE06's.", "The remaining notes are on the crystal's structure and ground state.", "Another structure of this formula, one from the Materials Project in space group Pbca, lies 35 meV per atom below the crystal."], "on_the_method": {"known_error": "In our tests on crystals other than halides to which it gave 4 to 6 eV, HSE06 missed 14 measured band gaps by 0.4 eV on average, nearly always too narrow, and 28 edges of absorption by as much, either way."}}, "run_times": {"this_property": ["HSE06 single point with band energies (17 atoms, 25 k-points, bands at 4 k-points): 27 s on 16 vCPUs (AMD EPYC).", "r²SCAN+SOC single point with band energies (17 atoms, 49 k-points, with a search for the band edges over many further k-points): 24 s on 16 vCPUs (AMD EPYC).", "Together these used 14 vCPU-minutes.", "Of these, the runs added for a study of the band edges with spin–orbit coupling (methods run: r²SCAN+SOC) used 6.4 vCPU-minutes.", "A calculation may also rest on runs that weren't added for it."]}}